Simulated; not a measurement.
{"formula": "V3Te4", "space_group": "C2/m", "property": "pair of antisites", "of": {"defect": "Te and V on each other's sites", "ends_as": "another defect, in which an exchanged atom lies far from the site that it was given", "charge": 0}, "method": {"name": "r²SCAN supercell, relaxed in a fixed cell", "program": "dft", "known_error": "It wasn't checked against measurement; in seven tests a larger cell changed it by up to 0.34 eV, and may change it by more where the two atoms aren't neighbours or leave their sites."}, "notes": ["Those differ slightly, which adds to the error of any difference between the runs, and can by itself fail a check.", "Two nearby atoms of unlike elements, from among Te and V, were exchanged in a ferromagnetic supercell of 56 atoms that repeats every 10.6 Å, and all atoms were relaxed in the fixed cell.", "An element's sites are numbered in the order in which the structure lists them.", "The values leave out spin–orbit coupling.", "The remaining notes are on the crystal's structure and ground state.", "r²SCAN can give a metal moments that are too large, or that the real one lacks, and can choose the wrong order.", "r²SCAN's large moments on V made several metals' volumes over 5% too large in our tests."], "caution": "The crystal's structure or ground state is in some doubt; see the notes after the results.", "structure": {"cell": {"a": 14.035, "b": 3.998, "c": 6.931, "beta": 118.02}, "sites": [["V", "2a", 0, 0, 0], ["V", "4i", 0.2571, 0, 0.2873], ["Te", "4i", 0.1134, 0, 0.4518], ["Te", "4i", 0.3647, 0, 0.0253]], "relaxed_in": "r²SCAN", "starting_structure": "a measured one from the Crystallography Open Database"}, "values": {"energy_to_exchange_two_nearby_atoms_eV": 5.23}, "ground_state": {"method": "r²SCAN", "program": "dft", "energy_above_hull_meV_per_atom": 0, "magnetic_order": "ferromagnetic", "kind_of_order_is_decided_in_this_method": false}, "notes_on_the_results": {"notes": ["The cheapest pair that stays exchanged is Te2–V2 (4.60 Å), whose exchange takes 5.23 eV.", "The exchanged V ends 3.1 Å from the site that it was given, so the energy is that of what the swap turns into, and not of a plain pair of antisites. The distances that shorten by 0.4 Å or more, to under 3.6 Å, are 2 Te–V from 3.90 to 2.74 Å, 1 Te–V from 5.85 to 2.75 Å, 2 Te–V from 4.02 to 2.76 Å and 1 V–V from 5.21 to 2.99 Å. One V atom moves by 3.1 Å.", "The exchanged atoms' moments: V −2.3 μB, against +2.2 on its own site. Each is counted in a sphere whose size follows the atom's shortest bond, so part of a change can come from that. It changes the crystal's net moment by −0.15 μB.", "A learned potential (PET-OMat) gave DFT its first guesses. It also pushed the atoms around this pair to look for other minima, and the lowest that it reached in that way led DFT to the form that counts. Also relaxed: Te1–V2 (4.85 Å), 0.66 eV higher; Te1–V2 (5.32 Å), 0.79 eV higher; Te1–V2 (5.16 Å), 0.81 eV higher; Te1–V2 (4.99 Å), 0.86 eV higher; Te2–V2 (4.60 Å) from its first guess, 0.97 eV higher; Te2–V2 (5.21 Å), 1.16 eV higher; Te1–V1 (5.34 Å), 1.19 eV higher; Te2–V1 (5.04 Å), 1.66 eV higher. The calculation didn't finish for Te2–V2 (4.91 Å) and Te1–V1 (4.76 Å), which might be lower. Te1–V2 (2.74 Å), Te2–V2 (2.85 Å), Te2–V1 (2.82 Å) and Te1–V1 (2.77 Å) don't count, since on relaxing one of the two atoms goes back to its own site. A further pair was relaxed only with that potential, which can't rule out Te1–V1 (4.86 Å).", "The remaining notes are on the crystal's structure and ground state.", "Its volume ends 10% larger and its cell's b ends 8% longer than in the measured structure from which it began, which is beyond the usual error.", "Learned potentials relaxed some other structures of this formula and put them higher, and DFT didn't calculate them, so one may still be lower.", "The magnetic order is undecided, since the lowest states are too close to rank with confidence."]}, "run_times": {"this_property": ["The learned potential PET-OMat, relaxations of a supercell with an antisite pair, 2 runs (56 atoms): 25 s (4 defect positions) and 92 s (11 defect positions) on 16 vCPUs.", "r²SCAN relaxation in a fixed cell, 8 runs (56 atoms, 18 k-points, spin-polarised): from 3.0 min (5 steps) to 13 min (19 steps) on 16 vCPUs (AMD EPYC), summing to 63 min.", "r²SCAN single point, 15 runs (spin-polarised): from 72 s (7 atoms, 1,080 k-points) to 6.9 min (56 atoms, 135 k-points) on 16 vCPUs (AMD EPYC), summing to 36 min.", "r²SCAN single point (7 atoms, 144 k-points, spin-polarised): 21 s on 4 vCPUs (AMD EPYC).", "r²SCAN relaxation in a fixed cell, with its SCF unconverged, 5 runs (56 atoms, 18 k-points, spin-polarised): from 30 min to 87 min on 16 vCPUs (AMD EPYC), summing to 5.1 h.", "r²SCAN relaxation in a fixed cell, 2 runs (56 atoms, 18 k-points, spin-polarised): 3.5 h (11 steps) and 4.1 h (8 steps) on 32 vCPUs.", "r²SCAN relaxation in a fixed cell, 7 runs (56 atoms, 18 k-points, spin-polarised): from 46 min (10 steps) to 2.1 h (14 steps) on 16 vCPUs (AMD EPYC), summing to 9.9 h.", "r²SCAN relaxation in a fixed cell, out of memory (56 atoms, 18 k-points, spin-polarised): 2 s on 32 vCPUs (AMD EPYC).", "r²SCAN relaxation in a fixed cell, unfinished (56 atoms, 18 k-points, spin-polarised): 5.0 h on 32 vCPUs (AMD EPYC).", "Together these used 672 vCPU-hours.", "Its runs, timed or not, include those on the perfect crystal."]}}